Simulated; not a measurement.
{"material": "amorphous Y₀.₇Zr₀.₃O₁.₄₁N₀.₁₆ on Si", "family": "amorphous insulators on silicon, germanium and other cubic channels", "design": {"channel": "Si", "host": "Y", "guest": "Zr", "share": 0.3, "nitrogen": 0.1}, "what": "one periodic stack of amorphous Y₀.₇Zr₀.₃O₁.₄₁N₀.₁₆ and Si(001), with two interfaces", "formula": "Y30Zr13N8O75Si88", "method": "A stack is periodic, with two abrupt interfaces on Si(001), and has no native oxide, interlayer, hydrogen or fixed charge. The insulator has just enough extra anions to take the electrons of the faces' cut bonds. The insulator was melted and quenched between the faces by the learned potential PET-MAD, with every mass set to 25 u, under restraints that keep the channel whole, its back bonds free of anions, the anions apart and the film unpolarised. Then r²SCAN relaxed it for up to about eight steps at one k-point, with the channel's inner planes held, and lined up the two sides by the potentials at their atoms. The insulator's edges are medians over 6 cells of the glass alone, which PET-MAD quenched and r²SCAN relaxed. They are from PBE0 with 1/ε∞ of exact exchange, in one snapshot of PET-MAD's zero-point and 300 K vibrations. The channel's edges are HSE06's at r²SCAN's lattice, with the valence edge raised as spin–orbit coupling raises r²SCAN's. The code is our DFT code, but for the channel's lattice and spin–orbit shift and the glass's ε∞, which are VASP's.", "check_against_measurements": {"summary": "This method failed its check, against internal photoemission from one group on 12 channels and photoemission from seven groups on silicon. Between channels, a change in the insulator's conduction edge over the channel's valence edge was 0.68 eV off (root mean square), where 0.5 was allowed and predicting no change gives 0.70. A change of insulator was 0.69 eV off for electrons, against 0.64, and 0.87 for holes, against 0.92. Without silica, both were about twice as far off as predicting no change. Against internal photoemission, the conduction edges of insulators other than silica lay 0.5 eV too low on silicon, on average, and 0.5 eV too high on germanium. Barriers for holes were 0.7 eV too high on average, and Al₂O₃'s and HfO₂'s on silicon 0.9 to 2.3 eV too high. Nine of the alloy channels weren't compared, SiGe among them. The channel's gap, which the barrier for electrons subtracts, is unchecked, as are the density, the permittivity and the bonds.", "properties": {}}, "caveats": ["The potential feels no long-range field, and it sets where the ions near the interface end up, and so the interface's dipole. Melting eight pairs again in r²SCAN moved their mean barriers by up to 0.7 eV, and the standard errors leave that out.", "A stack has a gap if r²SCAN gives it over 0.3 eV at its one k-point. The others are averaged in, and the mean is unsound if they are the majority.", "By our own rule, a cell is partly crystallised if its cations' strongest Bragg peak is over half a perfect crystal's. Glassy ones have 0.15 to 0.4 of it, and some lie between.", "The hybrid's gaps of these glasses can miss those of real films by about 2 eV either way. Silica's is 9.9 eV against a measured 8.9 (Afanas'ev and Stesmans, 2000)."], "against_photoemission": "This very pair wasn't compared. In the check's Y₂O₃ on Si, the insulator's conduction edge over the channel's valence edge is 0.13 eV below the median of 2 series of measurements (whose values span 0.4 eV), and the barrier for holes is 0.14 eV below the median of 2 series of measurements (whose values span 0.8 eV). Nitrogen moves the valence edge, and this design may miss by another amount.", "this_stack": {"electron_barrier_ev": 1.361, "hole_barrier_ev": 2.361, "r2scan_gap_at_one_k_point_ev": 1.152}, "mean_of_all_stacks": {"electron_barrier_ev": 1.477, "hole_barrier_ev": 2.247, "percent_with_a_gap": 100.0}, "partly_crystallised": false, "strongest_bragg_peak_of_the_cations": 0.323, "mean_atom_of_the_channel_faces": {"bonds_to_insulator_anions": 2.0, "bonds_to_insulator_cations": 0.0, "bonds_along_the_face": 0.0, "share_with_under_four_bonds": 0.0}, "largest_force_left_ev_angstrom": 0.177, "quench_ps": 14.1, "structure_from_learned_potential": {"lattice_angstrom": [[10.88, 0.0, 0.0], [0.0, 10.88, 0.0], [0.0, 0.0, 30.343]], "sites_fractional": [["Si", 0.0246, 0.0363, 0.4466], ["Si", 0.247, 0.2261, 0.4388], ["Si", 0.0417, 0.5007, 0.4532], ["Si", 0.2354, 0.7279, 0.4496], ["Si", 0.5228, 0.0283, 0.4476], ["Si", 0.7344, 0.2356, 0.4516], ["Si", 0.5153, 0.5335, 0.4567], ["Si", 0.7338, 0.7292, 0.4536], ["Si", 0.1351, 0.3756, 0.4], ["Si", 0.384, 0.1162, 0.3971], ["Si", 0.1226, 0.8733, 0.4072], ["Si", 0.3821, 0.6304, 0.4051], ["Si", 0.6223, 0.3832, 0.4095], ["Si", 0.8763, 0.1344, 0.4033], ["Si", 0.6319, 0.8743, 0.4071], ["Si", 0.8828, 0.6177, 0.4112], ["Si", 0.0017, 0.2545, 0.3576], ["Si", 0.2472, 0.9925, 0.3581], ["Si", 0.9964, 0.748, 0.3617], ["Si", 0.2582, 0.5056, 0.3583], ["Si", 0.5048, 0.2579, 0.3589], ["Si", 0.7521, 0.0008, 0.36], ["Si", 0.5045, 0.7555, 0.3599], ["Si", 0.7536, 0.5002, 0.3624], ["Si", 0.125, 0.125, 0.3137], ["Si", 0.375, 0.375, 0.3137], ["Si", 0.125, 0.625, 0.3137], ["Si", 0.375, 0.875, 0.3137], ["Si", 0.625, 0.125, 0.3137], ["Si", 0.875, 0.375, 0.3137], ["Si", 0.625, 0.625, 0.3137], ["Si", 0.875, 0.875, 0.3137], ["Si", 0.0, 0.0, 0.2689], ["Si", 0.25, 0.25, 0.2689], ["Si", 0.0, 0.5, 0.2689], ["Si", 0.25, 0.75, 0.2689], ["Si", 0.5, 0.0, 0.2689], ["Si", 0.75, 0.25, 0.2689], ["Si", 0.5, 0.5, 0.2689], ["Si", 0.75, 0.75, 0.2689], ["Si", 0.125, 0.375, 0.2241], ["Si", 0.375, 0.125, 0.2241], ["Si", 0.125, 0.875, 0.2241], ["Si", 0.375, 0.625, 0.2241], ["Si", 0.625, 0.375, 0.2241], ["Si", 0.875, 0.125, 0.2241], ["Si", 0.625, 0.875, 0.2241], ["Si", 0.875, 0.625, 0.2241], ["Si", 0.0, 0.25, 0.1793], ["Si", 0.25, 0.0, 0.1793], ["Si", 0.0, 0.75, 0.1793], ["Si", 0.25, 0.5, 0.1793], ["Si", 0.5, 0.25, 0.1793], ["Si", 0.75, 0.0, 0.1793], ["Si", 0.5, 0.75, 0.1793], ["Si", 0.75, 0.5, 0.1793], ["Si", 0.125, 0.125, 0.1345], ["Si", 0.375, 0.375, 0.1345], ["Si", 0.125, 0.625, 0.1345], ["Si", 0.375, 0.875, 0.1345], ["Si", 0.625, 0.125, 0.1345], ["Si", 0.875, 0.375, 0.1345], ["Si", 0.625, 0.625, 0.1345], ["Si", 0.875, 0.875, 0.1345], ["Si", 0.0015, 0.0016, 0.0896], ["Si", 0.2469, 0.2492, 0.0863], ["Si", 0.002, 0.5024, 0.0896], ["Si", 0.2509, 0.7469, 0.088], ["Si", 0.4938, 0.0069, 0.0867], ["Si", 0.7486, 0.2474, 0.0916], ["Si", 0.4949, 0.5059, 0.0901], ["Si", 0.743, 0.7552, 0.0902], ["Si", 0.1254, 0.3835, 0.0413], ["Si", 0.3617, 0.1218, 0.0367], ["Si", 0.1222, 0.8729, 0.0449], ["Si", 0.3788, 0.6277, 0.04], ["Si", 0.614, 0.3677, 0.0509], ["Si", 0.8777, 0.1318, 0.0459], ["Si", 0.6223, 0.8807, 0.0429], ["Si", 0.8694, 0.6276, 0.0485], ["Si", 0.969, 0.2846, 0.0007], ["Si", 0.2453, 0.968, 0.9907], ["Si", 0.9707, 0.7706, 0.0038], ["Si", 0.2732, 0.4834, 0.9947], ["Si", 0.4811, 0.2743, 0.9988], ["Si", 0.7717, 0.9905, 0.0018], ["Si", 0.4794, 0.7806, 0.9951], ["Si", 0.7483, 0.4857, 0.0113], ["O", 0.9699, 0.7404, 0.8631], ["Zr", 0.584, 0.1782, 0.6321], ["O", 0.6815, 0.5605, 0.8327], ["N", 0.0511, 0.4748, 0.8674], ["O", 0.242, 0.185, 0.7408], ["Y", 0.7824, 0.7611, 0.823], ["O", 0.4436, 0.6186, 0.8646], ["Y", 0.9058, 0.078, 0.821], ["N", 0.8806, 0.8445, 0.6814], ["O", 0.4669, 0.9446, 0.7234], ["Y", 0.9399, 0.5387, 0.5606], ["O", 0.0741, 0.9843, 0.8531], ["O", 0.1058, 0.4444, 0.7351], ["N", 0.4173, 0.6678, 0.7702], ["Y", 0.5486, 0.7412, 0.718], ["Y", 0.556, 0.0082, 0.7861], ["Y", 0.8793, 0.6432, 0.7072], ["N", 0.1733, 0.9813, 0.9414], ["O", 0.736, 0.5443, 0.5622], ["Y", 0.3721, 0.3044, 0.6968], ["O", 0.8801, 0.3578, 0.783], ["N", 0.7412, 0.0877, 0.6721], ["Zr", 0.0529, 0.2598, 0.7321], ["Zr", 0.2487, 0.6113, 0.732], ["O", 0.1006, 0.2819, 0.8048], ["O", 0.4475, 0.01, 0.4934], ["Y", 0.6152, 0.5946, 0.9076], ["Zr", 0.2006, 0.7428, 0.5578], ["Y", 0.4913, 0.4949, 0.8038], ["O", 0.7775, 0.447, 0.9009], ["Zr", 0.8293, 0.9652, 0.7309], ["O", 0.2259, 0.5314, 0.9476], ["Zr", 0.7245, 0.909, 0.6382], ["O", 0.922, 0.6303, 0.7802], ["Y", 0.4134, 0.9194, 0.6357], ["O", 0.0945, 0.6345, 0.6855], ["O", 0.7138, 0.302, 0.6049], ["O", 0.6288, 0.1306, 0.4611], ["O", 0.9174, 0.8911, 0.7852], ["O", 0.1061, 0.8675, 0.5954], ["O", 0.5826, 0.0065, 0.6065], ["O", 0.9876, 0.2393, 0.9501], ["O", 0.898, 0.3305, 0.6937], ["O", 0.6436, 0.2596, 0.8694], ["O", 0.9665, 0.0264, 0.496], ["O", 0.576, 0.8523, 0.8357], ["Zr", 0.0288, 0.4846, 0.799], ["Zr", 0.2927, 0.2668, 0.8031], ["Y", 0.9947, 0.2307, 0.5278], ["O", 0.7509, 0.7323, 0.8987], ["O", 0.2468, 0.7795, 0.8662], ["O", 0.2731, 0.7795, 0.498], ["Zr", 0.2574, 0.9849, 0.8816], ["O", 0.8076, 0.9589, 0.8679], ["Y", 0.6238, 0.381, 0.5405], ["O", 0.6721, 0.5515, 0.9735], ["O", 0.6878, 0.5911, 0.7023], ["O", 0.0225, 0.7107, 0.5373], ["O", 0.3246, 0.2656, 0.4829], ["O", 0.1091, 0.2428, 0.6656], ["O", 0.4444, 0.1655, 0.8088], ["O", 0.172, 0.8033, 0.7397], ["Y", 0.6415, 0.713, 0.5459], ["Y", 0.9715, 0.8956, 0.9106], ["O", 0.8483, 0.3807, 0.9898], ["O", 0.3726, 0.7571, 0.5908], ["Y", 0.0874, 0.8245, 0.6673], ["O", 0.7323, 0.0995, 0.7746], ["O", 0.2514, 0.1751, 0.8695], ["O", 0.7798, 0.2829, 0.5009], ["O", 0.9668, 0.1007, 0.7444], ["Y", 0.2788, 0.9798, 0.7376], ["O", 0.3663, 0.8771, 0.9882], ["Zr", 0.3737, 0.136, 0.5349], ["O", 0.1583, 0.6, 0.4629], ["Zr", 0.4073, 0.7714, 0.826], ["O", 0.8782, 0.887, 0.9861], ["N", 0.0366, 0.4258, 0.5026], ["O", 0.981, 0.354, 0.5896], ["Zr", 0.7541, 0.3796, 0.8345], ["N", 0.6207, 0.6366, 0.4758], ["O", 0.5207, 0.5172, 0.6038], ["Y", 0.0915, 0.7998, 0.8092], ["O", 0.3579, 0.3905, 0.8515], ["O", 0.2892, 0.4716, 0.6718], ["O", 0.5018, 0.2339, 0.5651], ["O", 0.4091, 0.1501, 0.6521], ["O", 0.3241, 0.9356, 0.8077], ["O", 0.5346, 0.7611, 0.9456], ["Y", 0.4575, 0.2162, 0.8862], ["O", 0.7835, 0.7939, 0.4993], ["Y", 0.2447, 0.5668, 0.8784], ["Y", 0.695, 0.4869, 0.6408], ["O", 0.3587, 0.704, 0.6809], ["O", 0.6925, 0.8484, 0.7551], ["O", 0.376, 0.3756, 0.9833], ["O", 0.6296, 0.3589, 0.7854], ["O", 0.2257, 0.9694, 0.6676], ["O", 0.777, 0.8303, 0.583], ["O", 0.1317, 0.1419, 0.4601], ["O", 0.8954, 0.5528, 0.6387], ["Y", 0.6303, 0.9123, 0.9055], ["O", 0.5868, 0.7975, 0.6496], ["O", 0.9733, 0.0894, 0.5862], ["O", 0.4554, 0.4752, 0.503], ["O", 0.4453, 0.0144, 0.8949], ["N", 0.2091, 0.5599, 0.5839], ["O", 0.8844, 0.2334, 0.8666], ["Y", 0.0732, 0.2765, 0.8841], ["O", 0.1808, 0.6056, 0.7989], ["O", 0.3543, 0.4037, 0.7605], ["O", 0.5802, 0.3202, 0.6832], ["O", 0.5545, 0.246, 0.953], ["O", 0.3187, 0.014, 0.5779], ["O", 0.0076, 0.72, 0.9551], ["Y", 0.8869, 0.2176, 0.6335], ["Y", 0.9205, 0.591, 0.9084], ["Y", 0.9352, 0.8886, 0.5464], ["O", 0.7279, 0.0459, 0.9541], ["Y", 0.7634, 0.2517, 0.9286], ["O", 0.2052, 0.2331, 0.5555], ["Y", 0.0824, 0.4532, 0.6499], ["Y", 0.2443, 0.4255, 0.5243], ["Zr", 0.3653, 0.5928, 0.6248], ["Y", 0.1678, 0.099, 0.6138], ["Y", 0.7316, 0.272, 0.7329]]}, "structure_after_r2scan": {"lattice_angstrom": [[10.88, 0.0, 0.0], [0.0, 10.88, 0.0], [0.0, 0.0, 30.343]], "sites_fractional": [["Si", 0.0246, 0.0297, 0.4451], ["Si", 0.2449, 0.2241, 0.4382], ["Si", 0.0398, 0.4986, 0.4513], ["Si", 0.2389, 0.7221, 0.4514], ["Si", 0.5175, 0.0273, 0.4472], ["Si", 0.7353, 0.2267, 0.4485], ["Si", 0.5184, 0.5252, 0.4553], ["Si", 0.731, 0.7286, 0.4526], ["Si", 0.1343, 0.3745, 0.399], ["Si", 0.3826, 0.1162, 0.3964], ["Si", 0.1264, 0.8679, 0.4079], ["Si", 0.3832, 0.6262, 0.4054], ["Si", 0.6254, 0.3787, 0.4084], ["Si", 0.8773, 0.127, 0.4015], ["Si", 0.6287, 0.8736, 0.4073], ["Si", 0.882, 0.6184, 0.411], ["Si", 0.001, 0.2525, 0.357], ["Si", 0.2468, 0.9912, 0.358], ["Si", 0.9973, 0.7471, 0.3614], ["Si", 0.2575, 0.5053, 0.3577], ["Si", 0.5046, 0.2566, 0.3583], ["Si", 0.7489, 0.9979, 0.3591], ["Si", 0.5033, 0.7539, 0.3597], ["Si", 0.7539, 0.5002, 0.3617], ["Si", 0.125, 0.125, 0.3137], ["Si", 0.375, 0.375, 0.3137], ["Si", 0.125, 0.625, 0.3137], ["Si", 0.375, 0.875, 0.3137], ["Si", 0.625, 0.125, 0.3137], ["Si", 0.875, 0.375, 0.3137], ["Si", 0.625, 0.625, 0.3137], ["Si", 0.875, 0.875, 0.3137], ["Si", 0.0, 0.0, 0.2689], ["Si", 0.25, 0.25, 0.2689], ["Si", 0.0, 0.5, 0.2689], ["Si", 0.25, 0.75, 0.2689], ["Si", 0.5, 0.0, 0.2689], ["Si", 0.75, 0.25, 0.2689], ["Si", 0.5, 0.5, 0.2689], ["Si", 0.75, 0.75, 0.2689], ["Si", 0.125, 0.375, 0.2241], ["Si", 0.375, 0.125, 0.2241], ["Si", 0.125, 0.875, 0.2241], ["Si", 0.375, 0.625, 0.2241], ["Si", 0.625, 0.375, 0.2241], ["Si", 0.875, 0.125, 0.2241], ["Si", 0.625, 0.875, 0.2241], ["Si", 0.875, 0.625, 0.2241], ["Si", 0.0, 0.25, 0.1793], ["Si", 0.25, 0.0, 0.1793], ["Si", 0.0, 0.75, 0.1793], ["Si", 0.25, 0.5, 0.1793], ["Si", 0.5, 0.25, 0.1793], ["Si", 0.75, 0.0, 0.1793], ["Si", 0.5, 0.75, 0.1793], ["Si", 0.75, 0.5, 0.1793], ["Si", 0.125, 0.125, 0.1345], ["Si", 0.375, 0.375, 0.1345], ["Si", 0.125, 0.625, 0.1345], ["Si", 0.375, 0.875, 0.1345], ["Si", 0.625, 0.125, 0.1345], ["Si", 0.875, 0.375, 0.1345], ["Si", 0.625, 0.625, 0.1345], ["Si", 0.875, 0.875, 0.1345], ["Si", 0.0002, 0.0011, 0.0894], ["Si", 0.2479, 0.2478, 0.087], ["Si", 0.0046, 0.4994, 0.0903], ["Si", 0.2499, 0.7477, 0.0884], ["Si", 0.4948, 0.0052, 0.0869], ["Si", 0.7471, 0.2502, 0.0906], ["Si", 0.4954, 0.5063, 0.09], ["Si", 0.7436, 0.754, 0.0902], ["Si", 0.1243, 0.3772, 0.0415], ["Si", 0.3623, 0.1205, 0.0375], ["Si", 0.121, 0.8715, 0.0446], ["Si", 0.3759, 0.6266, 0.0405], ["Si", 0.6176, 0.376, 0.0483], ["Si", 0.8734, 0.1286, 0.0453], ["Si", 0.62, 0.8767, 0.0425], ["Si", 0.8738, 0.6258, 0.0502], ["Si", 0.9676, 0.2779, 0.0], ["Si", 0.243, 0.9693, 0.9914], ["Si", 0.9719, 0.7649, 0.0035], ["Si", 0.2724, 0.4784, 0.9967], ["Si", 0.4811, 0.2739, 0.0008], ["Si", 0.7698, 0.9841, 0.0012], ["Si", 0.4737, 0.7796, 0.9952], ["Si", 0.7592, 0.4911, 0.0086], ["O", 0.9637, 0.7357, 0.8643], ["Zr", 0.5867, 0.1694, 0.6315], ["O", 0.6619, 0.5471, 0.8329], ["N", 0.0316, 0.4697, 0.8712], ["O", 0.2182, 0.1985, 0.735], ["Y", 0.7793, 0.7575, 0.8216], ["O", 0.4175, 0.6108, 0.8671], ["Y", 0.8926, 0.0731, 0.82], ["N", 0.883, 0.8317, 0.6816], ["O", 0.4495, 0.918, 0.7229], ["Y", 0.9398, 0.5333, 0.5574], ["O", 0.0599, 0.9901, 0.8554], ["O", 0.0761, 0.4592, 0.7336], ["N", 0.4082, 0.6721, 0.775], ["Y", 0.5493, 0.721, 0.7193], ["Y", 0.5551, 0.9937, 0.7805], ["Y", 0.8877, 0.6162, 0.7063], ["N", 0.1682, 0.9859, 0.9426], ["O", 0.7376, 0.5228, 0.5581], ["Y", 0.3819, 0.3009, 0.6978], ["O", 0.864, 0.3544, 0.7851], ["N", 0.738, 0.0807, 0.6715], ["Zr", 0.0374, 0.2645, 0.7291], ["Zr", 0.244, 0.6046, 0.7366], ["O", 0.0955, 0.2908, 0.8042], ["O", 0.4394, 0.0098, 0.4925], ["Y", 0.5985, 0.586, 0.9069], ["Zr", 0.1905, 0.7393, 0.5595], ["Y", 0.4775, 0.4924, 0.8048], ["O", 0.7501, 0.4299, 0.8992], ["Zr", 0.8316, 0.9568, 0.7289], ["O", 0.2214, 0.5268, 0.9504], ["Zr", 0.7205, 0.897, 0.6381], ["O", 0.9079, 0.6252, 0.7819], ["Y", 0.412, 0.9272, 0.6412], ["O", 0.1475, 0.6166, 0.674], ["O", 0.7093, 0.297, 0.6021], ["O", 0.6246, 0.1288, 0.461], ["O", 0.9167, 0.8887, 0.7849], ["O", 0.0885, 0.8727, 0.5945], ["O", 0.584, 0.999, 0.6052], ["O", 0.9829, 0.2302, 0.9493], ["O", 0.8782, 0.333, 0.6929], ["O", 0.633, 0.2274, 0.8682], ["O", 0.967, 0.017, 0.4943], ["O", 0.5627, 0.8494, 0.8347], ["Zr", 0.0152, 0.4825, 0.8023], ["Zr", 0.2832, 0.2621, 0.8002], ["Y", 0.9916, 0.2233, 0.5255], ["O", 0.7332, 0.7229, 0.8942], ["O", 0.2298, 0.7849, 0.8731], ["O", 0.2777, 0.7673, 0.5009], ["Zr", 0.245, 0.9839, 0.882], ["O", 0.798, 0.9473, 0.8661], ["Y", 0.6284, 0.3593, 0.5359], ["O", 0.717, 0.5698, 0.9666], ["O", 0.6973, 0.5828, 0.7006], ["O", 0.0171, 0.7109, 0.5368], ["O", 0.3212, 0.2613, 0.4828], ["O", 0.0769, 0.2287, 0.6618], ["O", 0.4049, 0.1319, 0.782], ["O", 0.165, 0.7839, 0.7381], ["Y", 0.6376, 0.689, 0.5456], ["Y", 0.9635, 0.8917, 0.9105], ["O", 0.8528, 0.3793, 0.9883], ["O", 0.3152, 0.7586, 0.6128], ["Y", 0.0954, 0.8076, 0.6652], ["O", 0.7245, 0.0922, 0.7731], ["O", 0.2474, 0.1721, 0.8654], ["O", 0.7841, 0.2708, 0.4978], ["O", 0.9555, 0.1058, 0.7447], ["Y", 0.2735, 0.993, 0.7394], ["O", 0.3627, 0.8769, 0.9857], ["Zr", 0.3649, 0.1311, 0.5362], ["O", 0.1591, 0.5944, 0.4626], ["Zr", 0.3937, 0.7697, 0.8296], ["O", 0.878, 0.8812, 0.9865], ["N", 0.0342, 0.4209, 0.4999], ["O", 0.9759, 0.3468, 0.5858], ["Zr", 0.7326, 0.3637, 0.8339], ["N", 0.6195, 0.6328, 0.4729], ["O", 0.5247, 0.5583, 0.6005], ["Y", 0.0886, 0.8016, 0.8091], ["O", 0.3798, 0.3619, 0.8474], ["O", 0.2938, 0.407, 0.6493], ["O", 0.4938, 0.2299, 0.5659], ["O", 0.4248, 0.1325, 0.6611], ["O", 0.2809, 0.9149, 0.8079], ["O", 0.5293, 0.7541, 0.9459], ["Y", 0.4494, 0.2123, 0.8915], ["O", 0.7781, 0.7908, 0.4989], ["Y", 0.211, 0.5879, 0.8841], ["Y", 0.6933, 0.4838, 0.6371], ["O", 0.3902, 0.6125, 0.6912], ["O", 0.6891, 0.8443, 0.7543], ["O", 0.3777, 0.3741, 0.9825], ["O", 0.6084, 0.3453, 0.7841], ["O", 0.2151, 0.9672, 0.6698], ["O", 0.7673, 0.8066, 0.5843], ["O", 0.1281, 0.1392, 0.4578], ["O", 0.9027, 0.5473, 0.6361], ["Y", 0.6224, 0.9058, 0.9038], ["O", 0.5767, 0.7996, 0.6541], ["O", 0.9532, 0.0835, 0.5828], ["O", 0.4616, 0.4657, 0.5017], ["O", 0.4347, 0.01, 0.8919], ["N", 0.2006, 0.5531, 0.5783], ["O", 0.8753, 0.2263, 0.8664], ["Y", 0.0641, 0.2695, 0.8832], ["O", 0.1682, 0.6016, 0.8049], ["O", 0.3318, 0.4136, 0.759], ["O", 0.5834, 0.3237, 0.6792], ["O", 0.5541, 0.2402, 0.9549], ["O", 0.3169, 0.0102, 0.581], ["O", 0.0021, 0.7134, 0.9538], ["Y", 0.8817, 0.2143, 0.632], ["Y", 0.8918, 0.5852, 0.9117], ["Y", 0.9201, 0.8844, 0.5458], ["O", 0.7283, 0.0341, 0.9522], ["Y", 0.76, 0.2397, 0.928], ["O", 0.1943, 0.2181, 0.554], ["Y", 0.092, 0.4371, 0.6404], ["Y", 0.2413, 0.425, 0.5204], ["Zr", 0.3546, 0.5775, 0.6267], ["Y", 0.1478, 0.0785, 0.6112], ["Y", 0.7226, 0.2659, 0.7315]]}, "definitions": "The barrier for holes is the channel's valence edge less the insulator's, and that for electrons is the insulator's conduction edge less the channel's. By our own rule, the glass's valence edge passes over one filled level for every 20 anions, which in oxides usually puts it 0.2 to 0.7 eV under the highest, and with nitrogen can put it further. Its conduction edge passes over up to as many empty levels that are spread over fewer than ten atoms.", "run_times": ["r²SCAN and HSE06 on the channel's crystal in our DFT code (8 atoms): 26 s on 16 vCPUs (Intel Xeon).", "melt, quench and vibrations of the glass with PET-MAD, 6 runs (103 atoms): 880 to 2,681 s each on 4 vCPUs (AMD EPYC, Intel Xeon).", "r²SCAN relaxation of the glass in our DFT code, 6 runs (103 atoms): 172 to 468 s each on 16 vCPUs (AMD EPYC, Intel Xeon).", "levels of the glass in our DFT code, once with HSE06 and twice with dielectric-dependent PBE0, 6 runs (103 atoms): 331 to 553 s each on 16 vCPUs (AMD EPYC, Intel Xeon).", "melt and quench of the insulator on the channel with PET-MAD, 10 runs (214 atoms): 528 to 1,082 s each on 16 vCPUs (AMD EPYC, Intel Xeon).", "r²SCAN relaxation of the stack in our DFT code, 10 runs (214 atoms): 134 to 259 s each on 16 vCPUs (AMD EPYC, Intel Xeon)."]}